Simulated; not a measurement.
{"material": "amorphous B₀.₇Ca₀.₃O₁.₃₅ on GaN", "family": "amorphous insulators on GaN and silicon carbide", "design": {"channel": "GaN", "host": "B", "guest": "Ca", "share": 0.3, "nitrogen": 0}, "what": "band alignment of amorphous B₀.₇Ca₀.₃O₁.₃₅ on GaN(0001)", "method": "The line-up is the mean of 10 stacks in r²SCAN, and the insulator's edges are the median of 6 vibrating cells in dielectric-dependent PBE0. All were quenched with the learned potential PET-MAD. The channel's edges are HSE06's, with spin–orbit coupling. The code is our DFT code, but for the channel's lattice and spin–orbit shift and the permittivity, which are VASP's. The interfaces are abrupt, with no interlayer. A stack has a gap if r²SCAN gives it over 0.3 eV at its one k-point. The others are averaged in, and the barriers are unsound if they are the majority. The optical permittivity is from r²SCAN in VASP.", "check_against_measurements": {"summary": "Barriers for holes were compared with 18 photoemission values from three groups, mostly of simple oxides on GaN. A change of insulator within one group's values was 0.63 eV off, against 1.03 eV for predicting no change, but among the metal oxides alone it was hardly better than predicting no change. Barriers for electrons failed the same check (1.6 eV off, no better than no change), and oxynitrides, the interface's own dipole and the other properties are unchecked.", "properties": {"barrier for holes": {"bar": "missed, with an error in a change of 0.63 eV, where 0.5 was allowed and predicting no change gives 1.03", "least_change_taken_as_resolved": "0.65 eV"}}, "failed": {"barrier for electrons": "an error in a change of 1.63 eV, against a bar of 0.50 and 1.60 for predicting no change"}}, "known_limit": "Against 12 measured cases on GaN and SiC, ten of this method's conduction edges were within about 0.8 eV, as often high as low. MgO's was about 3 eV too low, and that of an oxide of Al and Ti 1.5 eV too high. So a change in the barrier for electrons between insulators was no better than predicting none.", "caveats": ["By our own rule, a cell is partly crystallised if its cations' strongest Bragg peak is over half a perfect crystal's. Glassy ones have 0.15 to 0.4 of it, and some lie between.", "The hybrid's gaps of these glasses can miss those of real films by about 2 eV either way. Silica's is 9.9 eV against a measured 8.9 (Afanas'ev and Stesmans, 2000), and MgO's barriers on GaN are 2.3 eV for holes and 0.1 for electrons, against a measured 1.2 and 2.8 (Supardan and colleagues, 2019)."], "percent_of_stacks_with_a_gap": 100.0, "channel_gap_ev": 3.154, "values": {"electron_barrier_ev": 3.398, "hole_barrier_ev": 1.737, "insulator_gap_ev": 8.289, "density_g_cm3": 2.065, "optical_permittivity": 2.259}, "standard_errors_of_sampling": {"electron_barrier_ev": 0.194, "hole_barrier_ev": 0.189, "insulator_gap_ev": 0.101, "density_g_cm3": 0.038, "optical_permittivity": 0.028}, "partly_crystallised_but_counted_with_the_rest": {"stacks": "0 of 10", "cells_of_the_glass": "0 of 6"}, "definitions": "The barrier for holes is the channel's valence edge less the insulator's, and that for electrons is the insulator's conduction edge less the channel's. By our own rule, the glass's valence edge passes over one filled level for every 20 anions, which in oxides usually puts it 0.2 to 0.7 eV under the highest, and with nitrogen can put it further. Its conduction edge passes over up to as many empty levels that are spread over fewer than ten atoms.", "run_times": ["r²SCAN and HSE06 on the channel's crystal in our DFT code (4 atoms): 11 s on 16 vCPUs (Intel Xeon).", "melt, quench and vibrations of the glass with PET-MAD, 6 runs (127 atoms): 3,410 to 4,682 s each on 4 vCPUs (AMD EPYC).", "r²SCAN relaxation of the glass in our DFT code, 6 runs (127 atoms): 253 to 1,077 s each on 16 vCPUs (AMD EPYC, Intel Xeon).", "levels of the glass in our DFT code, once with HSE06 and twice with dielectric-dependent PBE0, 6 runs (127 atoms): 277 to 637 s each on 16 vCPUs (AMD EPYC, Intel Xeon).", "melt and quench of the insulator on the channel with PET-MAD, 10 runs (311 atoms): 956 to 3,292 s each on 16 vCPUs (AMD EPYC, Intel Xeon).", "r²SCAN relaxation of the stack in our DFT code, 10 runs (401 atoms): 526 to 1,733 s each on 16 vCPUs (AMD EPYC, Intel Xeon)."]}